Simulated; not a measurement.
{"fragment": "SiH3SiH2SiH2", "formula": "Si3H7", "covered_by": "Si*, 12 in the cell, or 9.6 a nm²", "face": "tetragonal WSi₂(112)", "about": "Part of a network of reactions for the thermal atomic layer deposition of WSi2 on itself. The slab was cut from the crystal at rev-vdW-DF2's lattice (a = 3.226, c = 7.858 Å), and is 8.4 Å thick, with its lowest 57% of atoms held and Si outermost. In rev-vdW-DF2 it had the lowest surface energy of 19 endings of 9 low-index faces that aren't polar, each in its smallest cell, at chemical potentials midway between those of the film's equilibria with its two neighbouring solids. In rev-vdW-DF2's tests of this slab with Cl, CO and an adatom, a finer k-mesh than the energies' moved an energy of adsorption by up to 0.005 eV (0.3%), a wider cell (where the site was the same) by 0.04 eV (2.4%), and more held layers by 0.09 eV (5.5%), where the percentages are of those energies' mean size. Its outer atoms shift off their symmetric places, in patterns that lie within 0.02 eV a cell of one another. The film is taken to be this form of the crystal, though it may grow in another, or be amorphous.", "method": "Plane-wave PAW DFT in our DFT code. rev-vdW-DF2 made the structures and vibrations, from starts that learned potentials proposed, and r²SCAN+rVV10, optB88-vdW and RPBE are single points on those structures. optB88-vdW is close kin to rev-vdW-DF2, so their agreement shows little. RPBE has no dispersion, so it binds large fragments too weakly, to the slab and to each other. A star marks what is adsorbed. Energies are electronic, with no zero-point energy unless they say so. PET-MAD ran with D3 dispersion. The slab is W24Si60, with its lowest 48 atoms held, in a cell of 1.24 nm² by 27.5 Å, with a dipole correction. Its k-mesh is 2×2 shifted for structures and 3×3 for energies, which are extrapolated from a Gaussian smearing of 0.2 eV. Each energy had a search for lower electronic states. rev-vdW-DF2's also tested for a magnet, and the other methods have spin only where it found one. In a bond or a structure the slab's atoms are marked (s) and the layer's (l), and z is from the slab's highest atom under the layer alone. Atoms count as bonded within 1.22 times the sum of their covalent radii plus 0.1 Å, and hollows of different stacking aren't told apart. Wavenumbers are with the slab held still, so by the reduced mass the stretch of a bond to one of its atoms is too low, by up to about half where that atom is much the lighter. The layer is held still too, so the stretch of a heavy atom's bond to one of its light atoms can be several times too low. The layer serves as the surface. Its atoms stay near their places in the lowest arrangement found in which all touch the slab, and none of the slab's moves by over about 1.8 Å. Each energy is taken against that layer alone. Whatever the equation names is added to the whole layer. Whether such a layer would form, or last at a process's temperature, isn't tested here.", "the_layer_alone_in_rev-vdW-DF2": {"copies_by_their_bonds": {"Si to 1 Si": 4, "Si to 2 Si and 1 W": 3, "Si to 2 Si": 2, "Si to 3 Si and 1 W": 2, "Si to 1 Si and 1 W": 1}, "contacts_of_bonding_length_between_copies": {"Si–Si": 17}, "it_rebuilds_the_face": "It moves atoms of the slab by up to about 0.8 Å."}, "known_errors": ["Against 9 binding energies of H, O and small molecules on Ru, Rh and Ir, derived from measurements, the mean absolute error was 0.33 eV (29% of the mean size) in rev-vdW-DF2, 0.49 (43%) in r²SCAN+rVV10, 0.33 (29%) in optB88-vdW and 0.29 (25%) in RPBE. In rev-vdW-DF2, all of them were too strong. RPBE's error is mostly that of NH₃ and two alkanes, which it binds too weakly or not at all. In rev-vdW-DF2, 7 differences between them of over 0.2 eV (0.61 on average) were 25% off, and 100% had the right sign. So rev-vdW-DF2 missed our pass mark (0.2 eV and 25%, with differences under 50% off and 85% right in sign). Trends between faces are barely tested. No measured case had a halogen, a precursor or a large ligand, or was on Mo or a compound.", "That check is of clean faces. Among spectators only two values were checked, water's binding among O on Ru and CO's barrier to burning among O on Rh (with 0.44 of a layer, against the measured 0.5), and the mean absolute error was 0.18 eV (20% of the mean size) in rev-vdW-DF2, 0.33 (37%) in r²SCAN+rVV10, 0.18 (21%) in optB88-vdW and 0.27 (30%) in RPBE. These are too few for a pass.", "A lower arrangement may exist. A fragment that is no step's reactant has seldom had such a start.", "Of 161 random states and tops on covered faces, a search twice as long from another seed found one lower by over 0.1 eV for 29 (18%), by 1.12 eV at most, and only a higher one for 25. It found one for 1 of the 2 that had none.", "In 14 random cases with no spin in the narrower cells, VASP's r²SCAN+rVV10 gave the saddles' heights over their two ends within 0.008 eV of this program's on average (1.0% of their mean size), and 0.04 eV at worst."], "search": "The learned potential PET-MAD relaxed 112 starts, and then 64 changes to the lowest. Another learned potential relaxed the lowest again, with more starts. DFT relaxed 5 of the proposed structures.", "reaction": "3 SiH4(g) → SiH3SiH2SiH2* + 2.5 H2(g)", "its_energy_eV": {"covered": {"rev-vdW-DF2": -1.09, "r²SCAN+rVV10": -1.24, "optB88-vdW": -1.07, "RPBE": 0.19, "range": "1.43 eV, 159% of their mean size (0.17 eV without RPBE)", "signs": "differ, but only by RPBE's"}, "clean": {"rev-vdW-DF2": -1.07, "r²SCAN+rVV10": -1.11, "optB88-vdW": -1.1, "RPBE": -0.23}}, "rise_from_the_clean_face_eV": {"rev-vdW-DF2": -0.02, "r²SCAN+rVV10": -0.13, "optB88-vdW": 0.03, "RPBE": 0.42, "range": "0.55 eV, 367% of their mean size (0.16 eV without RPBE)", "signs": "differ, but only by RPBE's"}, "in_rev-vdW-DF2": {"bonded": "Si to 1 Si", "bonded_on_the_clean_face": "Si to 1 Si", "bonds_to_the_slab_Å": {"Si1–Si(l)": [2.36]}, "own_bonds_Å": {"Si1–H2": 1.5, "Si1–H3": 1.5, "Si1–Si4": 2.36, "Si4–H5": 1.5, "Si4–H6": 1.5, "Si4–Si7": 2.36, "Si7–H8": 1.5, "Si7–H9": 1.51, "Si7–H10": 1.5}, "bader_charge_e": 0.02, "bader_charges_e": {"Si1": 1.33, "Si4": 1.3, "Si7": 1.88}, "work_function_eV": {"the_layer_alone": 4.85, "with_it": 4.71}, "wavenumbers_cm-1": "47 54 76 86 95 128 186 255 337 360 387 452 479 482 572 632 658 704 824 864 879 890 894 2044 2073 2103 2108 2114 2123 2136", "structure_Å": "Si1 0.00 0.00 2.78; H2 0.86 0.65 3.83; H3 -0.71 1.11 2.05; Si4 -1.43 -1.45 3.97; H5 -0.58 -2.62 4.37; H6 -1.83 -0.75 5.23; Si7 -3.39 -2.29 2.96; H8 -4.61 -1.71 3.60; H9 -3.45 -1.96 1.49; H10 -3.46 -3.78 3.08; Si(l) 1.34 -1.08 1.16"}, "doubts": ["Some of these results are doubtful; see the notes after them."], "notes_on_the_results": {"doubts": ["SiH3SiH2SiH2* moves an atom of the slab or the layer by 0.86 Å, so it doesn't simply lie on the face as that was cut."]}, "run_times": ["a search for a fragment's layers with the learned potential PET-MAD (113 atoms): 3,032 s on 16 vCPUs (AMD EPYC).", "anneals by molecular dynamics, and relaxations with a learned potential, and not DFT (96 atoms): 96 s on one shared H100.", "relaxations with a learned potential, and not DFT, 2 runs (96 to 106 atoms): 2 to 36 s each on one shared H100.", "rev-vdW-DF2 relaxation of a slab in our DFT code, 10 runs (96 to 106 atoms): 94 to 189 s each on 16 vCPUs (AMD EPYC, Intel Xeon).", "rev-vdW-DF2 single point on a slab in our DFT code, with a search for lower electronic states, 4 runs (96 to 106 atoms): 27 to 621 s each on 16 vCPUs (AMD EPYC, Intel Xeon).", "a search for a fragment's poses with the learned potential PET-MAD (106 atoms): 848 s on 16 vCPUs (AMD EPYC).", "r²SCAN+rVV10 single point on a slab in our DFT code, with a search for lower electronic states, 2 runs (96 to 106 atoms): 176 to 383 s each on 16 vCPUs (AMD EPYC, Intel Xeon).", "optB88-vdW single point on a slab in our DFT code, with a search for lower electronic states, 2 runs (96 to 106 atoms): 40 to 76 s each on 16 vCPUs (AMD EPYC, Intel Xeon).", "RPBE single point on a slab in our DFT code, with a search for lower electronic states, 2 runs (96 to 106 atoms): 36 to 88 s each on 16 vCPUs (AMD EPYC, Intel Xeon).", "rev-vdW-DF2 force constants of an adsorbate by finite differences in our DFT code, 2 runs (106 atoms): 380 to 506 s each on 16 vCPUs (AMD EPYC, Intel Xeon)."]}